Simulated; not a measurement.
{"formula": "Sr2Os3B5", "space_group": "C2", "property": "Mössbauer parameters", "of": {"nucleus": "189Os"}, "method": {"name": "r²SCAN", "program": "dft", "known_error": "These runs use's own PAW data, which differ from the ground state's."}, "notes": ["The parameters are for atoms at rest. Velocities are for the γ ray of 36.2 keV. The coupling is eQVzz, for the ground level's tabulated quadrupole moment Q of +860 mb (Stone, IAEA, INDC(NDS)-0833, 2021). A site's number counts its element's sites in the structure's order.", "The isomer shift is against a source of ¹⁸⁹Ir, from the density at the nucleus by a straight line that is fitted to the measured shifts of 5 sites. So few sites, none of them in an alloy, make the known error itself unsure, and three of them are complex ions, which we calculated in salts of our own choice. We haven't compared this nucleus's calculated couplings with measured ones.", "Spin–orbit coupling is left out, which can move the gradients at and beside Os. In our tests it moved some heavy elements' by next to nothing, and Bi's in Bi₂Se₃ by over half.", "Where the asymmetry is near 1, the signs and Vzz's axis say little."], "structure": {"cell": {"a": 10.841, "b": 4.087, "c": 7.984, "beta": 124.19}, "sites": [["Sr", "4c", 0.1636, 0, 0.7694], ["Os", "2a", 0, 0.7771, 0], ["Os", "4c", 0.1349, 0.5102, 0.4069], ["B", "2b", 0, 0.5017, 0.5], ["B", "4c", 0.0339, 0.2721, 0.1228], ["B", "4c", 0.1467, 0.9916, 0.3143]], "relaxed_in": "r²SCAN", "starting_structure": "a calculated one, made by putting other elements into a structure from the Materials Project or the Crystallography Open Database and relaxing it with the learned potential PET-OMat"}, "values": {"sites": {"Os1": {"isomer_shift_mm_per_s": -0.21, "quadrupole_coupling_mm_per_s": 29.66, "Vzz_1e21_V_per_m2": 41.6, "asymmetry": 0.43, "Vzz_axis": "along a"}, "Os2": {"isomer_shift_mm_per_s": -0.65, "quadrupole_coupling_mm_per_s": 10.44, "Vzz_1e21_V_per_m2": 14.7, "asymmetry": 0.99}}, "mean_isomer_shift_mm_per_s": -0.5}, "ground_state": {"method": "r²SCAN", "program": "dft", "energy_above_hull_meV_per_atom": 0, "magnetic_order": "none"}, "notes_on_the_results": {"notes": ["At Os2 the asymmetry is so near 1 that the quadrupole coupling and Vzz have no sign.", "By Löwdin's projections in the DFT code, Os1's d orbitals hold 6.93 electrons, and dxy + dx²−y² − (dxz + dyz)/2 − dz² is −0.58, with z along the axis of Vzz; Os2's d orbitals hold 6.82 electrons, and dxy + dx²−y² − (dxz + dyz)/2 − dz² is +0.08, with z along the axis of Vzz. These counts move charge from anions to cations, so they compare only between sites with like neighbours, and to about 0.03 electron. A positive imbalance makes Vzz more positive, but uneven p orbitals, which aren't counted, often outweigh it."]}, "run_times": {"this_property": ["r²SCAN single point with electric field gradients (10 atoms, 2,673 k-points): 3.3 min on 4 vCPUs (Intel Xeon).", "r²SCAN single point with electric field gradients on a coarser k-mesh as a check (10 atoms, 1,344 k-points): 2.5 min on 4 vCPUs (Intel Xeon).", "r²SCAN single point (10 atoms, 672 k-points): 9 s on 16 vCPUs (AMD EPYC).", "Together these used 25 vCPU-minutes."]}}